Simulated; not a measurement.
{"formula": "Y6VBi2", "space_group": "P-62m", "property": "magnetocrystalline anisotropy and orbital moments", "method": {"name": "r²SCAN with spin–orbit coupling, in the projected form, by second variation, summed by tetrahedra", "program": "dft", "known_error": "On 20 ferromagnetic metals in our tests, given their measured structures and orders, it had the measured easy direction for 16 and the anisotropy constant within a factor of two for 10, but another order can reverse its sign. r²SCAN has no unique form for spins that can tilt. On 60 random magnets with small cells, in the DFT code but with smearing, older PAW data and coarser k-meshes, the spin–orbit part in its multicollinear form, which we trust less, differed from the projected form's by a median of 21%, and had the other sign for 6. In the projected form, second variation came within 10% of self-consistent runs for 56 of the 58 of those that had both."}, "notes": ["With so heavy an element, second variation can be a third off a self-consistent result.", "The anisotropy is for 0 K, and includes the dipolar energy. We haven't tested the orbital moments against measurements.", "An element's sites are numbered as they come in the structure.", "The remaining notes are on the crystal's structure and ground state.", "r²SCAN+rVV10 can give a metal moments that are too large, or that the real one lacks, and can choose the wrong order."], "values": {"anisotropy_constant_MJ_per_m3": -0.13, "anisotropy_energy_meV_per_magnetic_atom": -0.22, "easy_plane_at_right_angles_to": "c", "direction_is_clear_of_the_k_point_error": true, "orbital_moments_μB": {"spins along c": {"Y1": -0.022, "Y2": -0.002, "V": -0.033, "Bi": 0.007}, "spins along a": {"Y1": -0.005, "Y2": -0.014, "V": -0.042, "Bi": 0.009}}}, "structure": {"cell": {"a": 8.372, "c": 4.311}, "sites": [["Y", "3f", 0.4028, 0, 0], ["Y", "3g", 0.7565, 0, 0.5], ["V", "1a", 0, 0, 0], ["Bi", "2d", "1/3", "2/3", 0.5]], "relaxed_in": "r²SCAN+rVV10", "starting_structure": "a calculated one from the Alexandria database"}, "ground_state": {"method": "r²SCAN+rVV10", "program": "dft", "energy_above_hull_meV_per_atom": 15, "magnetic_order": "ferrimagnetic"}, "notes_on_the_results": {"notes": ["Spin–orbit coupling is added to the collinear state by second variation. In r²SCAN the spin moments within atomic spheres are Y1 −0.29, Y2 −0.12, V 2.66 μB.", "The spins lie in the plane at right angles to c. Along c they cost 0.219 meV per magnetic atom more, so K = −0.134 MJ/m³, to within about 0.015 from the k-points and how they are summed.", "In meV per magnetic atom, the energy along a less that along c is made of −0.193 from spin–orbit coupling in second variation with smearing, −0.048 from removing the smearing and +0.022 from the dipolar fields between the atoms (without a sample's shape). Half the change in each element's spin–orbit energy is Y −0.024, V −0.023, Bi −0.141. That splits what two elements cause together equally between them, and would add up to the first part if second order were exact.", "Orbital moments are means over a site's atoms, projected on orthogonalised (Löwdin) atomic orbitals, in second variation, and positive where parallel to the atom's spin.", "The dipolar part is summed over the spin density of the run without spin–orbit coupling. It leaves out each atom's field on itself, taking an atom to be all the points that lie nearest to it. With touching spheres as the atoms, it would be +0.017 meV per magnetic atom, in place of +0.022.", "In its projected form, r²SCAN sees the spin density only along the direction that is being tested, so a tilt of the spins away from that direction has no exchange field.", "The finest k-mesh has 1,800 points. The directions' energies are summed on it by tetrahedra, which have no smearing but converge more slowly with the k-mesh. The density, the spin and orbital moments and the elements' shares have a Gaussian smearing of 0.1 eV. The PAW data and the cutoff, of 429 eV, are the defaults of the DFT code."]}, "run_times": {"this_property": ["r²SCAN single point (9 atoms, 225 k-points, spin-polarised): 26 s on 4 vCPUs (Intel Xeon).", "NumPy and SciPy, dipolar sum over the spin density: 5 s on 4 vCPUs (Intel Xeon).", "r²SCAN single point with force-theorem magnetic anisotropy, continued from the converged state (9 atoms, 225 k-points, 1,800-point k-mesh for the non-self-consistent bands, spin-polarised): 2.6 min on 4 vCPUs (Intel Xeon).", "Together these used 12 vCPU-minutes."]}}